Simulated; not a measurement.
{"material": "amorphous B₃₇N₃₂H₃₁ at 2.405 g/cm³", "nominal_atomic_percent": {"B": 37.0, "H": 31.0, "N": 32.0}, "how_its_cells_were_made": "Learned potentials (NEPs) cooled 6 melts of about 128 atoms (starting temperature 3900 to 4000 K) at 8.8 to 560 K/ps, at the stated density. Of several coolings of each, the amorphous one of lowest energy was annealed by the learned potential PET-MAD. The amorphous ones were 5 from NEP89. VASP, in r²SCAN+rVV10 without spin, then relaxed each glass's atoms at 0 K. Springs hindered gas molecules from forming while it was hot, and where there is Si they also hinder any O from bonding to C or H. The density is an input. So fast a quench leaves far more dangling bonds than a real film has, and the composition may really crystallise or unmix.", "remarks": ["Some of these results are doubtful; see the notes after them."], "cell": "Number 4 of 5. One cell's values scatter about the glass's.", "atoms_in_the_cell": {"B": 47, "H": 39, "N": 40}, "structure": {"method": "A learned potential's quench, last relaxed in r²SCAN+rVV10 by our DFT code.", "cubic_cell_side_angstrom": 9.145, "positions_angstrom": {"B": [[5.03, 6.37, 0.42], [2.53, 3.04, 3.91], [5.9, 0.62, 8.01], [5.19, 6.99, 2.82], [7.25, 4.3, 0.65], [3.62, 5.16, 0.21], [2.68, 7.41, 8.77], [1.14, 5.0, 3.41], [7.34, 7.04, 1.34], [4.05, 1.24, 4.37], [1.71, 1.0, 2.61], [1.78, 8.84, 1.38], [2.97, 2.35, 6.45], [5.5, 2.21, 6.18], [4.17, 6.34, 7.11], [2.55, 1.18, 8.66], [7.63, 8.84, 8.76], [7.97, 1.44, 3.63], [0.69, 5.74, 7.96], [5.77, 6.65, 5.36], [6.48, 4.86, 2.09], [3.46, 6.72, 4.56], [6.1, 8.08, 7.52], [1.32, 7.9, 3.72], [2.65, 2.79, 1.06], [7.09, 4.56, 4.62], [2.8, 6.59, 2.1], [6.51, 2.33, 1.7], [0.33, 2.58, 6.44], [1.05, 3.3, 8.18], [4.67, 4.02, 7.43], [1.8, 5.05, 1.79], [8.07, 2.08, 8.82], [0.23, 1.89, 0.85], [1.95, 0.8, 4.96], [0.26, 3.02, 4.77], [0.93, 6.56, 1.24], [5.18, 3.34, 3.86], [7.44, 8.33, 5.04], [0.45, 2.86, 2.26], [8.38, 5.06, 2.09], [4.91, 1.38, 0.05], [1.69, 0.42, 6.49], [0.91, 8.2, 8.41], [1.5, 4.49, 5.95], [6.56, 9.13, 2.02], [1.84, 7.11, 6.27]], "H": [[2.77, 4.8, 7.47], [7.65, 1.19, 5.76], [1.02, 4.58, 8.63], [0.46, 1.37, 6.65], [5.85, 4.2, 4.6], [8.64, 5.72, 7.96], [4.81, 3.56, 1.87], [6.6, 5.08, 6.51], [7.67, 3.66, 5.09], [3.94, 1.2, 3.17], [8.98, 0.56, 5.09], [3.78, 4.43, 4.84], [8.21, 3.9, 7.6], [0.04, 8.26, 6.48], [2.74, 0.39, 1.94], [4.83, 9.04, 3.27], [0.56, 5.95, 3.79], [7.43, 5.0, 8.86], [6.07, 1.53, 4.2], [5.41, 8.66, 5.62], [3.46, 8.3, 7.07], [7.48, 6.16, 3.48], [5.57, 1.57, 1.17], [7.81, 6.06, 5.93], [7.26, 8.0, 3.89], [8.29, 7.61, 5.47], [5.43, 1.03, 6.73], [9.0, 0.08, 2.06], [4.6, 8.63, 1.74], [3.72, 4.73, 3.27], [6.58, 2.66, 6.47], [5.8, 4.24, 7.73], [0.16, 7.66, 3.83], [4.99, 5.06, 0.32], [6.19, 6.05, 7.94], [7.39, 7.83, 7.86], [4.15, 0.12, 4.83], [8.98, 8.65, 8.85], [5.85, 6.81, 3.98]], "N": [[6.17, 8.03, 5.9], [7.96, 0.63, 4.95], [5.46, 6.75, 8.07], [7.37, 0.93, 8.15], [1.73, 3.3, 6.81], [3.67, 1.77, 0.39], [1.52, 2.32, 0.04], [8.55, 6.39, 1.5], [5.98, 6.31, 1.68], [2.92, 4.26, 1.08], [7.05, 1.21, 2.58], [2.73, 1.09, 7.21], [7.19, 2.93, 0.56], [3.56, 6.67, 0.65], [0.49, 4.34, 2.18], [2.83, 1.98, 4.94], [1.69, 7.58, 2.16], [6.9, 5.64, 5.7], [4.33, 2.96, 6.68], [7.41, 5.16, 3.3], [3.8, 3.95, 3.93], [8.74, 3.04, 7.72], [0.61, 0.58, 1.63], [3.69, 5.03, 7.83], [1.39, 4.02, 4.53], [3.87, 6.56, 3.16], [1.26, 5.73, 6.58], [2.05, 2.45, 2.54], [2.14, 8.85, 9.09], [4.43, 6.21, 5.61], [7.16, 8.41, 0.95], [2.21, 7.24, 4.84], [5.68, 3.49, 2.43], [0.96, 8.3, 6.9], [8.89, 2.47, 3.58], [3.12, 7.36, 7.31], [5.33, 2.05, 4.65], [1.22, 6.8, 8.89], [5.28, 8.52, 2.51], [1.59, 0.23, 3.8]]}}, "density": {"method": "It's an input.", "g_per_cm3": 2.4}, "pressure": {"method": "The static pressure at that density, in r²SCAN+rVV10 by our DFT code.", "known_error": "It was within 1.5 GPa of VASP's in 19 films. It depends on the quench, and isn't a prediction of a deposited film's stress.", "caution": "Some of these results are doubtful; see the notes after them.", "gpa": 12.0, "notes_on_the_results": {"caution": ["At this density the quenched network is strongly compressed, so the values below aren't those of a film that is free of stress."]}}, "thermal_conductivity": {"method": "Calculated by the harmonic theory of Allen and Feldman, in r²SCAN+rVV10 without spin, by our plane-wave PAW DFT code. That relaxed the cell's atoms again at its volume, to 0.003 eV/Å, and found its force constants by perturbation theory, at 500 eV and the k-point (¼, ¼, ¼). They were interpolated to 4×4×4 wavevectors, with the long-ranged forces of the Born charges. A mode's diffusivity sums its couplings to the others by the heat flux, and we gave that sum's delta function a Gaussian's standard deviation of 2.4 meV, which is four spacings of the lower half of the modes. The modes have Bose–Einstein statistics, and the structure is frozen at every temperature. Anharmonicity, the long free paths of sound waves, any electrons' heat and a film's interfaces are left out.", "known_error": "It failed its check, and can read far too low. For 17 films of silicon nitride, silicon and carbon at room temperature, it gave a median 0.7 of the measured value, and 0.4 to 1.0 for eight in ten. It told them apart no better than one constant does. Hydrogenated silicon came out at a third of the measured value, and a bulk diamond-like carbon at under a tenth. Three carbon films read 0.8 to 1.5 at room temperature, and 0.4 to 0.9 at 100 K.", "cautions": ["Some of these results are doubtful; see the notes after them."], "at_300_k_w_per_m_k": 1.46, "along_x_y_and_z_at_300_k_w_per_m_k": [1.16, 1.45, 1.77], "by_temperature_w_per_m_k": {"100 K": 0.402, "150 K": 0.717, "200 K": 1.01, "250 K": 1.26, "300 K": 1.46, "400 K": 1.76, "500 K": 1.96, "600 K": 2.1}, "notes_on_the_results": {"cautions": ["In this cell, halving or doubling the Gaussian changes the value at 100 K by 23%."]}}, "dielectric_response": {"method": "Perturbation theory in r²SCAN+rVV10 by our DFT code, on a shifted 2×2×2 mesh, with the ions' part from the harmonic modes at Γ. One soft mode can dominate that part in a cell.", "known_error": "These weren't checked against measurements, and defect levels in a quenched cell's gap can inflate them. In 16 cells the electronic constant was a median 7% above that of a method in VASP, and the static one 11%.", "electronic_dielectric_constant": 4.88, "static_dielectric_constant": 7.97, "mean_born_charges_e": {"B": 1.66, "H": -0.04, "N": -1.91}}, "notes_on_the_results": {"remarks": ["1 of the 6 melts ended with crystallites or stacked layers, and is left out."]}, "run_times": ["r²SCAN+rVV10 relaxation, perturbation theory with a field and Allen–Feldman sums in our DFT code (126 atoms): 509 s on 16 vCPUs (AMD EPYC)."]}